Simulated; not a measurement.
{"formula": "K2B12H12", "space_group": "Fm-3", "property": "Seebeck coefficient against doping and temperature", "of": {"carriers": "electrons"}, "method": {"name": "Boltzmann equation at a constant relaxation time, on r²SCAN's bands with spin–orbit coupling", "program": "The DFT code and BoltzTraP2 26.3.1", "known_error": "In our only tests with gaps over 1 eV in r²SCAN, on three oxides and TiCoSb, whose gaps reach 2.2 eV, it fell short of all 14 measured coefficients, typically by a third."}, "notes": ["BoltzTraP2 interpolated the bands from 34 k-points that symmetry leaves distinct, and misses further points near the edges by about 8 meV.", "Each mass is that of one parabolic band with as many electrons and the same conductivity or Seebeck coefficient.", "While one sign of carrier conducts, the coefficient depends on how the relaxation time changes with energy, and not on its length. The second set of values has scattering in proportion to the density of states, which in doped crystals missed measurements by more, nearly always falling short, and sometimes had the wrong sign.", "The highest power factor is sought among the dopings of 10¹⁷ to 10²¹ per cm³ that give the coefficient the carriers' own sign, and leave the Fermi level within 0.5 eV of the gap.", "Doping only moves the Fermi level in the static crystal's bands, which is crude at 10²¹ per cm³. Phonon drag and polarons are left out, and whether the crystal can be so doped or so heated isn't calculated.", "The remaining notes are on the crystal's structure and ground state.", "The gap in r²SCAN is typically 20 to 30% too narrow, by our tests."], "caution": "Some of these results are doubtful; see the notes after them.", "structure": {"cell": {"a": 10.551}, "sites": [["K", "8c", 0.25, 0.25, 0.25], ["B", "48h", 0, 0.0837, 0.1363], ["H", "48h", 0, 0.1414, 0.2339]], "relaxed_in": "r²SCAN", "starting_structure": "a measured one from the Crystallography Open Database"}, "values": {"net_doping_per_cm3": [1e+18, 1e+19, 1e+20, 1e+21], "seebeck_coefficient_microvolt_per_K": {"300 K": [-420, -228, -77, null], "600 K": [-511, -315, -137, null], "900 K": [-564, -367, -181, null]}, "seebeck_coefficient_with_scattering_by_density_of_states_microvolt_per_K": {"300 K": [-370, -184, -50, null], "600 K": [-460, -266, -96, null], "900 K": [-511, -315, -132, null]}, "conductivity_over_relaxation_time_1e18_per_ohm_m_s": {"300 K": [0.049, 0.48, 4.6, null], "600 K": [0.047, 0.46, 4.5, null], "900 K": [0.045, 0.44, 4.3, null]}, "fermi_level_above_the_conduction_band_bottom_eV": {"300 K": [-0.06, 0.01, 0.13, null], "600 K": [-0.18, -0.05, 0.11, null], "900 K": [-0.32, -0.13, 0.08, null]}, "conductivity_mass_in_electron_masses": {"300 K": [0.58, 0.58, 0.61, null], "600 K": [0.6, 0.61, 0.63, null], "900 K": [0.63, 0.63, 0.66, null]}, "seebeck_mass_in_electron_masses": {"300 K": [0.57, 0.57, 0.58, null], "600 K": [0.57, 0.57, 0.58, null], "900 K": [0.58, 0.58, 0.58, null]}, "highest_power_factor_over_relaxation_time_1e10_W_per_m_K2_s": {"300 K": 3.1, "600 K": 8.4, "900 K": 15}, "doping_at_that_power_factor_per_cm3": {"300 K": 4e+19, "600 K": 1e+20, "900 K": 2e+20}, "seebeck_coefficient_at_that_power_factor_microvolt_per_K": {"300 K": -130, "600 K": -137, "900 K": -143}, "gap_of_these_bands_eV": 6.12}, "ground_state": {"method": "r²SCAN", "program": "dft", "energy_above_hull_meV_per_atom": 0, "magnetic_order": "none"}, "notes_on_the_results": {"notes": ["The bands have a gap of 6.12 eV, against a gap of 6.12 eV without spin–orbit coupling.", "Within 0.3 eV of their bottom, the conduction bands have minima at Γ (one valley).", "A null Seebeck coefficient at one doping is where the Fermi level would lie over 0.5 eV beyond the gap, which wasn't calculated."]}, "run_times": {"this_property": ["r²SCAN+SOC single point with band energies, 3 runs (26 atoms, 3×3×3 k-mesh): from 7 s (bands at 7 k-points) to 14 s (bands at 52 k-points) on 16 vCPUs (AMD EPYC), summing to 29 s.", "BoltzTraP2, band interpolation and Boltzmann transport (26 atoms, 12 bands, 34 irreducible k-points): 4 s on 4 vCPUs (AMD EPYC).", "BoltzTraP2, band interpolation and search for valleys (26 atoms, 12 bands, 34 irreducible k-points): 2 s on 4 vCPUs (AMD EPYC).", "Together these used 8.1 vCPU-minutes."]}}